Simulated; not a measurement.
{"formula": "Sr2PdCuN", "space_group": "P4/mmm", "property": "relaxed structure and formation energy", "method": {"name": "r²SCAN", "program": "dft", "known_error": "On compounds other than oxides and halides in our tests, it missed measured formation enthalpies by 0.06 eV per atom and volumes by 1.6% on average. Its competing phases and elements may have used any of our builds. Put on one zero, their energies agreed within 0.13 meV per atom in nine of ten, but about one magnetic run in fifty ended in another state."}, "notes": ["A learned potential took the relaxation's first steps, and DFT finished it. No distortion of lower symmetry was looked for, except any that an order of spins or orbitals brings, so the crystal may be unstable against one.", "The hull is built from a list of measured and predicted phases of these elements, in the same method. Most of those were relaxed by a learned potential and then loosely by DFT, which in a few left the potential's cell as it was.", "In our tests the cohesive energies of 22 transition metals missed by 0.4 eV per atom on average, and a compound carries its elements' errors in proportion.", "The formation energy is relative to fcc Sr (ferromagnetic in r²SCAN, unlike the real metal; the moments lower that metal by about 8 meV per Sr atom), fcc Pd (ferromagnetic in r²SCAN, unlike the real metal; the moments lower that metal by about 10 meV per Pd atom), fcc Cu and N₂ molecules.", "Our list of phases has no other structure of this formula, so none was compared."], "caution": "Some of these results are doubtful; see the notes after them.", "values": {"formation_energy_eV_per_atom": -0.499, "energy_above_hull_meV_per_atom": 73, "cohesive_energy_eV_per_atom": 3.77, "band_gap_eV": 0.0, "states_at_fermi_level_per_eV_per_atom": 0.18, "unenhanced_sommerfeld_coefficient_mJ_per_K2_per_mol_of_atoms": 0.43, "density_g_per_cm3": 5.75, "volume_Å3_per_atom": 20.73, "magnetic_order": "none", "dimensions_of_bonding": 3, "is_polar": false, "nearest_neighbours_Å": {"Cu–N": 1.85, "Sr–N": 2.65, "Sr–Pd": 3.23}, "neighbours": {"Sr": "2 N at 2.65 Å (180° apart), 4 Pd at 3.23 Å and 4 Cu at 3.23 Å", "Pd": "8 Sr at 3.23 Å", "Cu": "2 N at 1.85 Å (180° apart) and 8 Sr at 3.23 Å", "N": "2 Cu at 1.85 Å (180° apart) and 4 Sr at 2.65 Å [NCu₂Sr₄ octahedron]"}, "shortest_distances_of_other_pairs_Å": {"Sr–Sr": 3.7, "Pd–Pd": 3.7, "Cu–Cu": 3.7, "Pd–Cu": 3.74}, "lowest_mixture_of_other_formulas": [{"formula": "SrCuN", "space_group": "Pnma", "share_of_atoms": 0.6, "formation_energy_eV_per_atom": -0.55, "structure_is_from": "the Materials Project"}, {"formula": "SrPd", "space_group": "Cmcm", "share_of_atoms": 0.4, "formation_energy_eV_per_atom": -0.606, "structure_is_from": "the Materials Project"}], "energy_above_that_mixture_meV_per_atom": 73}, "structure": {"cell": {"a": 5.293, "c": 3.7}, "sites": [["Sr", "2e", 0, 0.5, 0.5], ["Pd", "1a", 0, 0, 0], ["Cu", "1c", 0.5, 0.5, 0], ["N", "1d", 0.5, 0.5, 0.5]], "relaxed_in": "r²SCAN", "before_relaxation": {"source": "a calculated one from the Alexandria database", "space_group": "P4/mmm", "cell": {"a": 5.333, "c": 3.733}, "sites": [["Sr", "2e", 0, 0.5, 0.5], ["Pd", "1a", 0, 0, 0], ["Cu", "1c", 0.5, 0.5, 0], ["N", "1d", 0.5, 0.5, 0.5]]}}, "notes_on_the_results": {"notes": ["The states at the Fermi level are averaged over about 0.1 eV. Its bands overlap so little that this average may be what gives it most of them, so they and the Sommerfeld coefficient are only rough.", "No lower state came from starting with parallel spins.", "It has no gap, as the valence and conduction bands overlap, by at least 0.20 eV.", "Its bands, in r²SCAN, touch or overlap only slightly, and that functional can close a real gap."]}, "run_times": {"relaxation_and_ground_state": ["The learned potential PET-MAD, first guess at the structure, which DFT may not use (5 atoms): 14 s on 4 vCPUs (AMD EPYC).", "r²SCAN single point, 5 runs (5 atoms): from 6 s (300 k-points, light settings) to 13 s (882 k-points) on 4 vCPUs (AMD EPYC), summing to 48 s.", "r²SCAN relaxation, 2 runs (5 atoms): 11 s (160 k-points, 4 steps) and 13 s (350 k-points, 3 steps) on 4 vCPUs (AMD EPYC).", "r²SCAN single point with band energies, 3 runs (5 atoms, 432 k-points): from 9 s (bands at 17 k-points) to 21 s (bands at 213 k-points) on 4 vCPUs (AMD EPYC), summing to 41 s.", "r²SCAN single point with band energies (5 atoms, 432 k-points, bands at 631 k-points): 7 s on 16 vCPUs (AMD EPYC).", "Together these used 10 vCPU-minutes."]}}